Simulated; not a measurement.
{"formula": "CaMg6Ag6", "space_group": "Immm", "property": "Bader charges", "method": {"name": "r²SCAN, with Bader's analysis of the density", "program": "our DFT code", "known_error": "In our tests on over 100 crystals, our DFT code's and VASP's mean charges of an element differed by 0.01 e in the median, and by about 0.3 e at most, in perchlorates, where our DFT code's match a calculation with all the electrons."}, "notes": ["Sites are numbered by element in the order of the structure's list, and are given only where an element's atoms differ by 0.05 e or more.", "A Bader charge is not an oxidation state: in a salt it's usually smaller, and in an alloy it also counts how the atoms share the space.", "Our own script averages the atoms' charges, and gives any maximum of the density on a bond between two like atoms of a non-metal or metalloid to those atoms.", "Electrons between the atoms, as in an electride, count as an atom's unless the density has a maximum there."], "values": {"mean_charges_e": {"Ca": 1.36, "Mg": 1.28, "Ag": -1.51}, "charges_of_unlike_sites_e": {"Mg1": 1.15, "Mg2": 1.31, "Mg3": 1.38, "Ag1": -1.38, "Ag2": -1.57}, "mean_basin_volumes_Å3": {"Ca": 15.8, "Mg": 9.6, "Ag": 31.4}}, "structure": {"cell": {"a": 5.599, "b": 9.525, "c": 9.819}, "sites": [["Ca", "2a", 0, 0, 0], ["Mg", "4g", 0, 0.3428, 0], ["Mg", "4i", 0, 0, 0.3485], ["Mg", "4j", 0.5, 0, 0.1956], ["Ag", "4h", 0, 0.2742, 0.5], ["Ag", "8k", 0.25, 0.25, 0.25]], "relaxed_in": "r²SCAN", "starting_structure": "a calculated one from the Alexandria database"}, "ground_state": {"method": "r²SCAN", "program": "our DFT code", "energy_above_hull_meV_per_atom": 49, "magnetic_order": "none"}, "run_times": {"this_property": ["Our DFT code, r²SCAN single point with Bader charges (13 atoms, 360 k-points): 21 s on 16 vCPUs (Intel Xeon)."]}}